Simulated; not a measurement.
{"formula": "BiSb3Te6", "space_group": "P2_1/m", "property": "point defect", "of": {"defect": "Te vacancy", "site": ["Te", "2e", 0.5726, 0.25, 0.8914]}, "method": {"name": "DD-RSH-CAM supercell at one k-point, with the atoms held where r²SCAN+rVV10 left them after a search in PBEsol, and corrected for its size", "program": "VASP 6.6.1, with our DFT code for the band gap and the permittivities, and pydefect 0.10.1 for the correction", "known_error": "Seven anion vacancies' levels were 0.2 eV from measured ones on average."}, "notes": ["The remaining notes are on the crystal's structure and ground state.", "Without spin–orbit coupling, the gap in r²SCAN+rVV10 of a compound of Pb, Bi or Po can be far wider than the real one, as it is in PbTe and Bi₂Te₃.", "With spin–orbit coupling a gap in r²SCAN+rVV10 is usually too narrow, so it needn't be nearer the real one than the gap without."], "caution": "Some of these results are doubtful; see the notes after them.", "values": {"host_band_gap_eV": 0.52, "stable_charges": [2, 0], "further_charges_may_be_stable": true, "transition_levels": [{"charges": "+2/0", "above_valence_band_eV": 0.33, "below_conduction_band_eV": 0.19}]}, "structure": {"cell": {"a": 12.607, "b": 4.279, "c": 13.454, "beta": 106.85}, "sites": [["Bi", "2e", 0.1698, 0.25, 0.4765], ["Sb", "2e", 0.3565, 0.25, 0.9419], ["Sb", "2e", 0.5819, 0.25, 0.6393], ["Sb", "2e", 0.9349, 0.25, 0.1613], ["Te", "2e", 0.1313, 0.25, 0.9904], ["Te", "2e", 0.2493, 0.25, 0.2864], ["Te", "2e", 0.5726, 0.25, 0.8914], ["Te", "2e", 0.6163, 0.25, 0.4386], ["Te", "2e", 0.7408, 0.25, 0.226], ["Te", "2e", 0.9927, 0.25, 0.6297]], "relaxed_in": "r²SCAN+rVV10", "starting_structure": "a calculated one from the Alexandria database"}, "ground_state": {"method": "r²SCAN+rVV10", "program": "our DFT code", "energy_above_hull_meV_per_atom": 38, "magnetic_order": "none"}, "notes_on_the_results": {"notes": ["Charges from +2 to 0 were calculated, in a supercell of 60 atoms whose images lie 12.6 Å apart. There, at one mean-value k-point, away from Γ, VASP relaxed nine defect structures with PBEsol, and then, with r²SCAN+rVV10, the best at each charge that the defect held. A relaxation stops, often at its first step in the second functional, once it is predicted to gain under 4 meV more in the first or 8 meV in the second, and that gain is counted. One that runs out of steps may have up to 50 meV left. The size correction (after Kumagai and Oba) uses a static permittivity taken as 32 to 85 by axis. In our DFT code's perturbation theory with r²SCAN a polar vibration is too near zero in frequency to fix the permittivity, and that vibration is taken as real and very soft. Of three sites it is on the one that is lowest at a charge of +2, by 0.01 and 0.14 eV in PBEsol. Its other charges were started only there, and on another site its levels may differ. Of the six sites that Te has, only three were calculated.", "VASP then ran DD-RSH-CAM on three of the defect's structures and on the perfect cell, with the atoms held. Those are the states that were stable in r²SCAN or might become so, and the hybrid hasn't tested any other charge. The valence-band top is the perfect cell's highest level, moved by r²SCAN's step from its k-point to the true top, and the gap of 0.5 eV is DD-RSH-CAM's by our DFT code. Spin–orbit coupling is left out, and may narrow that gap by up to about 1 eV. DD-RSH-CAM's share of exact exchange falls from 100% at short range to 4% at long range, which is the inverse of the crystal's electronic permittivity, and is half way between at 0.4 Å.", "As the Fermi level rises through the gap, the defect's charge goes from +2 to 0. (+2/0) lies 0.33 eV above the valence-band top and 0.19 eV below the conduction-band bottom. It takes more than one electron at once, but there the charge +1 lies 0.09 eV higher, so near that a negative U isn't shown. No negative state was found to be stable in the gap.", "Counting from the valence-band top, the study from r²SCAN+rVV10's energies, in HSE06's gap of 0.6 eV, has (+2/0) at 0.31 eV. That puts (+2/0) 0.30 eV below HSE06's conduction-band bottom.", "At a charge of +2, its 4 nearest Sb (at first 2.99 to 3.43 Å away) move about 0.05 Å outwards. At a charge of 0, its 4 nearest Sb (at first 2.99 to 3.43 Å away) move by up to 0.2 Å inwards.", "No run was made at a negative charge, since the search stops where PBEsol shows no level of the defect's own for more electrons, so such a state isn't ruled out.", "The remaining notes are on the crystal's structure and ground state.", "The crystal lies 38 meV per atom above another structure of this formula, one from the Materials Project in space group Cm."]}, "run_times": {"this_property": ["Our DFT code, r²SCAN DFPT permittivity and Born charges with their ground state (20 atoms, 56 k-points, 336-point k-mesh for the density and further k-points of its own for the field's response): 30 min on 32 vCPUs (Intel Xeon).", "Our DFT code, RPA@r²SCAN dielectric matrix at one q-point with its ground state (20 atoms, 2 k-points, 2,898 empty bands, 100 eV screening cutoff): 2.9 min on 16 vCPUs (AMD EPYC).", "Our DFT code, DD-RSH-CAM single point (20 atoms, 18 k-points): 4.4 min on 32 vCPUs (Intel Xeon).", "Our DFT code, DD-RSH-CAM's screened stand-in single point with band energies (20 atoms, 18 k-points, bands at 5 k-points): 7.7 min on 32 vCPUs (Intel Xeon).", "Our DFT code, r²SCAN single point (20 atoms, 18 k-points): 16 s on 4 vCPUs (AMD EPYC).", "Our DFT code, r²SCAN single point (20 atoms, 56 k-points): 16 s on 16 vCPUs (AMD EPYC).", "Our DFT code, r²SCAN single point with band energies, 5 runs (20 atoms, 36 k-points): from 13 s (bands at 11 k-points) to 41 s (bands at 80 k-points) on 16 vCPUs (AMD EPYC), summing to 1.9 min.", "Our DFT code, HSE06 single point with band energies (20 atoms, 18 k-points, bands at 6 k-points): 5.4 min on 32 vCPUs (AMD EPYC).", "Our DFT code, r²SCAN single point with band energies (20 atoms, 36 k-points, bands at 4 k-points): 11 s on 16 vCPUs (AMD EPYC).", "Our DFT code, r²SCAN DFPT Γ-point phonons, permittivity and Born charges with their ground state (20 atoms, 56 k-points, 336-point k-mesh for the density and further k-points of its own for the field's response): 11 min on 32 vCPUs (AMD EPYC).", "Our DFT code, r²SCAN DFPT Γ-point phonons with their ground state (20 atoms, 224 k-points): 18 min on 16 vCPUs (AMD EPYC).", "pydefect, finite-size charge corrections, 10 runs: 2 to 3 s each on 4 vCPUs (AMD EPYC), summing to 26 s.", "Its runs, timed or not, include those on the perfect crystal, and the semilocal search for the defect's structures."]}}